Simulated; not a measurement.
{"formula": "Ag2Hf(BO3)2", "space_group": "C2/m", "property": "lattice thermal conductivity", "of": {"temperature_K": 300}, "method": {"name": "harmonic phonons by finite displacements in r²SCAN", "program": "Our DFT code for the forces and phonopy 4.13 for the interpolation, with our own scripts for the force constants and sums", "known_error": "In our tests of r²SCAN, 11 of 136 crystals with a measured structure had an imaginary mode, and in 7 crystals whose lowest mode was at 20i to 73i cm⁻¹, VASP's lay within 9 cm⁻¹ of it."}, "notes": ["The values leave out spin–orbit coupling.", "The remaining notes are on the crystal's structure and ground state.", "r²SCAN puts Cu's and Ag's filled d levels too high, so such a compound's gap is typically 0.8 to 1.5 eV too narrow, and can close."], "caution": "Some of these results are doubtful; see the notes after them.", "structure": {"cell": {"a": 9.038, "b": 5.243, "c": 6.574, "beta": 123.99}, "sites": [["Ag", "4i", 0.1891, 0, 0.6345], ["Hf", "2a", 0, 0, 0], ["B", "4i", 0.4357, 0, 0.2233], ["O", "4i", 0.2727, 0, 0.1878], ["O", "8j", 0.0218, 0.2746, 0.2434]], "relaxed_in": "r²SCAN", "starting_structure": "a calculated one from the Alexandria database"}, "values": {"conductivity_W_per_m_K": null}, "ground_state": {"method": "r²SCAN", "program": "our DFT code", "energy_above_hull_meV_per_atom": 41, "magnetic_order": "none"}, "notes_on_the_results": {"notes": ["No conductivity was calculated, since the Boltzmann equation needs every phonon to be real.", "There are imaginary modes at 6 of the 6 wavevectors that were calculated. The lowest calculated mode is 146i cm⁻¹ at Γ. It has 100% of its kinetic energy on O. O moves furthest. So the crystal would distort at 0 K, unless zero-point motion prevents it. Heat can make such a structure stable, which harmonic phonons can't show."]}, "run_times": {"this_property": ["Our DFT code, r²SCAN single point, 23 runs (11 atoms, 192 k-points): 9 to 23 s each on 4 vCPUs (AMD EPYC), summing to 6.3 min.", "Our DFT code, r²SCAN single point, 69 runs (22 atoms, 96 k-points): 10 to 23 s each on 16 vCPUs (AMD EPYC), summing to 20 min.", "Our DFT code, r²SCAN DFPT permittivity and Born charges with their ground state (11 atoms, 100 k-points, further k-points of its own for the field's response): 27 s on 16 vCPUs (AMD EPYC).", "phonopy, phonon spectrum and thermal properties from given force constants (11 atoms): 26 s on 4 vCPUs (Intel Xeon).", "phonopy, phonon density of states from given force constants (11 atoms): 14 s on 4 vCPUs (Intel Xeon).", "Together these used 6.0 vCPU-hours."]}}